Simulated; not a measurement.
{"formula": "Hf2Ge", "space_group": "I4/mcm", "property": "lattice thermal conductivity", "of": {"temperature_K": 600}, "method": {"name": "the phonons' Boltzmann equation with three-phonon, four-phonon and isotope scattering but none by electrons, and wave-like tunnelling between branches, on forces from r²SCAN", "program": "The DFT code, phono3py 4.13 and FourPhonon 1.3, with our own scripts for the force constants", "known_error": "In our test on six metals, against the lattice's part in published calculations that have the electrons' scattering, three came within 15% and three were about 2 to 4 times too high, and four carbides and nitrides that we checked for their high values were 4 to 9 times too high."}, "notes": ["The conductivity is a mean over directions, for the perfect lattice as it is at 0 K, whether or not that survives to this temperature.", "The force constants were fitted to the forces in 108 randomly displaced supercells, without the long-range forces of Born charges, which need a gap.", "In r²SCAN the crystal has no gap, or one of under 0.1 eV. Heat that electrons carry, which is most of a good metal's, is left out, and so is their scattering of phonons. In our test, InAs, InSb and black phosphorus, whose calculated gaps are under 0.1 eV, came within 13% of their measured conductivities. Cu, TiC and θ-TaN came within 15% of the lattice's part in published calculations that have that scattering, but W was 4 times as high. Al was about 2 to 3.5 times as high as published even without it.", "The strongest bonds set the cubic forces' share, which says little of a loosely held atom.", "The carriers' medians are weighted by the heat that each mode carries, and that of the free path needn't be the product of the other two. These medians follow whichever modes still carry the heat, so more scattering can raise them.", "Branches are counted from the lowest at each wavevector.", "The phonons' mesh has 2,106 wavevectors, and a listed mode's share of the heat is that of all its equivalent wavevectors together. The modes nearest Γ also stand for the longer waves that the mesh misses, so their shares, and those of the lowest frequencies, depend on the mesh.", "Tunnelling between branches is in the conductivity, and is left out of the shares of the heat and of the medians. Tunnelling isn't calculated again for any figure in grains, with one isotope or without four-phonon scattering.", "The grains' walls are taken to scatter every phonon.", "The heat capacity and the diffusivity too are the vibrations' alone.", "The supercells' electrons are smeared by 0.2 eV, which weakens any anomaly that comes from the Fermi surface.", "Wavevectors q are in the reciprocal axes of the conventional cell.", "The values leave out spin–orbit coupling."], "caution": "Some of these results are doubtful; see the notes after them.", "values": {"conductivity_W_per_m_K": 9.7, "conductivity_by_axis_W_per_m_K": {"a": 8.9, "b": 8.9, "c": 12}, "isotopically_pure_conductivity_W_per_m_K": 10, "conductivity_in_100_nm_grains_W_per_m_K": 6.3, "lattice_thermal_diffusivity_mm2_per_s": 4.6, "isochoric_heat_capacity_MJ_per_m3_K": 2.13, "heat_carriers": {"median_free_path_nm": 45, "median_speed_km_per_s": 2.5, "median_lifetime_ps": 17, "percent_of_heat_capacity_that_carries_half_the_heat": 2.4}, "frequency_below_which_heat_is_carried_cm-1": {"50%": 70, "90%": 140}, "percent_of_heat_by_frequency_cm-1": {"0 to 20": 5, "20 to 40": 15, "40 to 60": 19, "60 to 80": 23, "80 to 100": 16, "100 to 120": 7, "120 to 140": 4, "140 to 160": 2, "160 to 180": 4, "over 180": 5}, "percent_of_heat_by_branch": {"1": 31, "2": 20, "3": 28, "4": 1, "5": 1, "6": 2, "7 to 18": 16}, "modes_that_carry_the_most_heat": [{"branch": 3, "at": "q = (1/9, 0, 0)", "equivalent_wavevectors": 4, "frequency_cm-1": 25, "speed_km_per_s": 4.4, "lifetime_ps": 150, "percent_of_heat": 4.2}, {"branch": 1, "at": "q = (1/9, 0, 0)", "equivalent_wavevectors": 4, "frequency_cm-1": 15, "speed_km_per_s": 2.6, "lifetime_ps": 170, "percent_of_heat": 1.6}, {"branch": 3, "at": "q = (2/9, 1/9, 1/13)", "equivalent_wavevectors": 16, "frequency_cm-1": 60, "speed_km_per_s": 4.1, "lifetime_ps": 27, "percent_of_heat": 1.5}, {"branch": 1, "at": "q = (1/9, 0, 1/13)", "equivalent_wavevectors": 8, "frequency_cm-1": 20, "speed_km_per_s": 2.6, "lifetime_ps": 95, "percent_of_heat": 1.5}, {"branch": 3, "at": "q = (1/9, 1/9, 0)", "equivalent_wavevectors": 4, "frequency_cm-1": 35, "speed_km_per_s": 4.3, "lifetime_ps": 66, "percent_of_heat": 1.4}, {"branch": 3, "at": "q = (2/9, 1/9, 0)", "equivalent_wavevectors": 8, "frequency_cm-1": 55, "speed_km_per_s": 4.1, "lifetime_ps": 43, "percent_of_heat": 1.2}, {"branch": 3, "at": "q = (1/9, 0, 1/13)", "equivalent_wavevectors": 8, "frequency_cm-1": 35, "speed_km_per_s": 4.7, "lifetime_ps": 22, "percent_of_heat": 1.1}, {"branch": 3, "at": "q = (1/9, 1/9, 1/13)", "equivalent_wavevectors": 8, "frequency_cm-1": 43, "speed_km_per_s": 4.5, "lifetime_ps": 23, "percent_of_heat": 0.9}], "heat_capacity_weighted_anharmonic_linewidth_percent_of_frequency": 0.7, "cubic_forces_at_classical_thermal_displacements_percent_of_harmonic": 16, "four_phonon_percent_of_heat_carrying_phonons_scattering": 10, "tunnelling_percent_of_conductivity": 1}, "structure": {"cell": {"a": 6.606, "c": 5.278}, "sites": [["Hf", "8h", 0.1552, 0.6552, 0], ["Ge", "4a", 0, 0, 0.25]], "relaxed_in": "r²SCAN", "starting_structure": "a calculated one from the Materials Project"}, "ground_state": {"method": "r²SCAN", "program": "dft", "energy_above_hull_meV_per_atom": 0, "magnetic_order": "none"}, "notes_on_the_results": {"notes": ["Its phonons live so long that scattering by electrons, which is left out, may well dominate. So the conductivity may be several times too high, and fall too fast with temperature.", "The conductivity would be 14% higher without four-phonon scattering, and 2% lower in the relaxation-time approximation.", "Our own correction for the longest sound waves, which phono3py's mesh samples poorly, gives 7% of the conductivity.", "A separate calculation of its harmonic spectrum, by frozen waves, found no imaginary mode at its own wavevectors.", "The remaining notes are on the crystal's structure and ground state.", "Learned potentials relaxed some other structures of this formula and put them higher, and DFT didn't calculate them, so one may still be lower."]}, "run_times": {"this_property": ["Drawing of randomly displaced supercells: 1 s on 4 vCPUs (AMD EPYC).", "r²SCAN single point, 94 runs: from 19 s (18 atoms, 50 k-points) to 2.4 min (24 atoms, 36 k-points) on 16 vCPUs, summing to 75 min.", "r²SCAN single point, 18 runs (18 atoms): from 43 s to 53 s (both of those: 45 k-points) on 4 vCPUs (AMD EPYC), summing to 14 min.", "phono3py and FourPhonon, phonon Boltzmann transport with three-phonon scattering and randomly sampled four-phonon processes, after a fit of force constants to given forces (6 atoms, 2,106 three-phonon q-points): 1.9 min on 16 vCPUs (Intel Xeon).", "Together these used 21 vCPU-hours."]}}